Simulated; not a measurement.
{"material": "amorphous Zn₀.₉Hf₀.₁O₁.₁ on Ge", "family": "amorphous insulators on silicon, germanium and other cubic channels", "design": {"channel": "Ge", "host": "Zn", "guest": "Hf", "share": 0.1, "nitrogen": 0}, "what": "one cell of amorphous Zn₀.₉Hf₀.₁O₁.₁", "formula": "Hf6Zn58O70", "method": "Quenched from the melt with the learned potential PET-MAD, which also gave the vibrations, and relaxed with its cell in r²SCAN (our DFT code). The gap with vibrations is from one snapshot, so its difference from the gap at rest is noisy. A gap is at Γ. It passes over one filled level for every 20 anions, and up to as many empty ones that are spread over fewer than ten atoms. The optical permittivity is from r²SCAN in VASP.", "check_against_measurements": {"summary": "This method failed its check, against internal photoemission from one group on 12 channels and photoemission from seven groups on silicon. Between channels, a change in the insulator's conduction edge over the channel's valence edge was 0.68 eV off (root mean square), where 0.5 was allowed and predicting no change gives 0.70. A change of insulator was 0.69 eV off for electrons, against 0.64, and 0.87 for holes, against 0.92. Without silica, both were about twice as far off as predicting no change. Against internal photoemission, the conduction edges of insulators other than silica lay 0.5 eV too low on silicon, on average, and 0.5 eV too high on germanium. Barriers for holes were 0.7 eV too high on average, and Al₂O₃'s and HfO₂'s on silicon 0.9 to 2.3 eV too high. Nine of the alloy channels weren't compared, SiGe among them. The channel's gap, which the barrier for electrons subtracts, is unchecked, as are the density, the permittivity and the bonds.", "properties": {}}, "caveats": ["By our own rule, a cell is partly crystallised if its cations' strongest Bragg peak is over half a perfect crystal's. Glassy ones have 0.15 to 0.4 of it, and some lie between.", "The hybrid's gaps of these glasses can miss those of real films by about 2 eV either way. Silica's is 9.9 eV against a measured 8.9 (Afanas'ev and Stesmans, 2000)."], "quench_ps": 15.9, "partly_crystallised": false, "density_g_cm3": 5.997, "optical_permittivity_zz": 4.278, "gap_ev": {"r2scan": 1.68, "hse06": 2.888, "dielectric_dependent_pbe0": 3.453, "dielectric_dependent_pbe0_with_vibrations": 3.255}, "cations": {"Hf": {"anions_around": 5.833, "median_bond_angstrom": 2.103}, "Zn": {"anions_around": 4.0, "median_bond_angstrom": 1.986}}, "largest_force_left_ev_angstrom": 0.027, "structure_from_learned_potential": {"lattice_angstrom": [[11.818, 0.0, 0.0], [0.0, 11.818, 0.0], [0.0, 0.0, 11.818]], "sites_fractional": [["Hf", 0.9181, 0.8119, 0.7783], ["O", 0.9419, 0.2156, 0.8264], ["O", 0.3104, 0.6355, 0.6072], ["Zn", 0.5181, 0.518, 0.2304], ["O", 0.7748, 0.2974, 0.0075], ["O", 0.2327, 0.7648, 0.4127], ["O", 0.6472, 0.9469, 0.3195], ["O", 0.2175, 0.2664, 0.3374], ["Zn", 0.3198, 0.3848, 0.2818], ["Zn", 0.6311, 0.5308, 0.4643], ["O", 0.4979, 0.5567, 0.0693], ["O", 0.9053, 0.9753, 0.2093], ["O", 0.563, 0.6831, 0.6936], ["O", 0.0736, 0.869, 0.522], ["Zn", 0.3937, 0.8411, 0.1852], ["O", 0.8524, 0.8174, 0.6226], ["O", 0.3993, 0.0651, 0.7536], ["Hf", 0.3884, 0.2094, 0.8546], ["Zn", 0.5153, 0.0268, 0.3991], ["O", 0.1701, 0.1516, 0.1277], ["O", 0.5431, 0.188, 0.4539], ["O", 0.5823, 0.161, 0.1184], ["Zn", 0.5357, 0.425, 0.7197], ["Hf", 0.1694, 0.7382, 0.5858], ["Zn", 0.3339, 0.6663, 0.3167], ["Zn", 0.5759, 0.0944, 0.7252], ["Zn", 0.4797, 0.2854, 0.0838], ["Zn", 0.1857, 0.314, 0.0704], ["O", 0.5168, 0.8724, 0.082], ["Zn", 0.798, 0.7026, 0.0231], ["Zn", 0.9373, 0.2682, 0.0073], ["O", 0.3818, 0.0663, 0.9714], ["Zn", 0.0606, 0.4883, 0.6331], ["O", 0.8532, 0.5529, 0.002], ["Zn", 0.5669, 0.2165, 0.2838], ["O", 0.4788, 0.3539, 0.2318], ["Zn", 0.7838, 0.4369, 0.0862], ["O", 0.0521, 0.6177, 0.54], ["O", 0.1511, 0.4844, 0.7701], ["Hf", 0.019, 0.1144, 0.2109], ["Zn", 0.2308, 0.0188, 0.0351], ["O", 0.9744, 0.1096, 0.6146], ["Zn", 0.5062, 0.7093, 0.0149], ["Zn", 0.6994, 0.1433, 0.007], ["Zn", 0.2864, 0.4118, 0.7221], ["Zn", 0.2671, 0.1069, 0.2696], ["Zn", 0.0147, 0.0722, 0.8851], ["O", 0.4551, 0.9495, 0.535], ["O", 0.9547, 0.4008, 0.3975], ["O", 0.5242, 0.3128, 0.9248], ["Zn", 0.9532, 0.2726, 0.5134], ["Zn", 0.3804, 0.5172, 0.518], ["Zn", 0.6049, 0.7837, 0.3691], ["O", 0.8812, 0.9583, 0.4378], ["O", 0.6863, 0.4613, 0.7851], ["O", 0.4098, 0.4991, 0.8004], ["O", 0.5338, 0.4468, 0.5546], ["Zn", 0.5461, 0.8432, 0.6423], ["O", 0.705, 0.0668, 0.613], ["O", 0.8164, 0.674, 0.7815], ["Zn", 0.8707, 0.5305, 0.8488], ["Zn", 0.4317, 0.4584, 0.9588], ["Zn", 0.6482, 0.8897, 0.9134], ["O", 0.065, 0.7569, 0.1966], ["O", 0.1809, 0.8756, 0.9645], ["O", 0.067, 0.3611, 0.9651], ["O", 0.6122, 0.6172, 0.3311], ["Zn", 0.6622, 0.8917, 0.1631], ["O", 0.274, 0.8587, 0.6656], ["Zn", 0.1603, 0.6052, 0.1639], ["Zn", 0.6791, 0.3196, 0.8716], ["Zn", 0.7907, 0.0381, 0.3219], ["O", 0.5716, 0.9304, 0.7814], ["Zn", 0.1137, 0.5105, 0.9226], ["Zn", 0.4157, 0.9323, 0.8571], ["O", 0.8049, 0.2711, 0.5996], ["O", 0.4979, 0.256, 0.7147], ["Hf", 0.8377, 0.129, 0.7209], ["O", 0.139, 0.6399, 0.0008], ["O", 0.761, 0.4591, 0.2393], ["O", 0.2744, 0.9469, 0.1804], ["O", 0.3809, 0.521, 0.3536], ["O", 0.3329, 0.3168, 0.0027], ["O", 0.2007, 0.0993, 0.5448], ["O", 0.7189, 0.979, 0.027], ["O", 0.3966, 0.7631, 0.8856], ["Zn", 0.8385, 0.3229, 0.2949], ["O", 0.6546, 0.7283, 0.9445], ["Zn", 0.7551, 0.9313, 0.5415], ["Zn", 0.6999, 0.1957, 0.4976], ["Zn", 0.737, 0.6902, 0.6146], ["Zn", 0.9246, 0.5528, 0.4477], ["O", 0.1795, 0.445, 0.1924], ["Zn", 0.0589, 0.7842, 0.0327], ["O", 0.2482, 0.2606, 0.7829], ["O", 0.121, 0.014, 0.3205], ["O", 0.0741, 0.7681, 0.7414], ["Hf", 0.0419, 0.0314, 0.478], ["Zn", 0.1795, 0.8899, 0.7983], ["O", 0.7009, 0.1577, 0.8314], ["Zn", 0.4633, 0.2845, 0.5517], ["O", 0.8854, 0.9803, 0.7993], ["O", 0.654, 0.804, 0.5213], ["O", 0.3018, 0.6991, 0.1561], ["Zn", 0.1391, 0.1608, 0.6917], ["O", 0.8844, 0.6917, 0.3664], ["O", 0.9642, 0.2771, 0.1853], ["O", 0.9296, 0.4467, 0.7318], ["Zn", 0.4034, 0.6609, 0.7446], ["Zn", 0.4675, 0.0415, 0.1155], ["O", 0.7769, 0.5476, 0.5393], ["O", 0.9149, 0.8137, 0.9621], ["Zn", 0.2088, 0.2681, 0.5], ["O", 0.4304, 0.0914, 0.2727], ["O", 0.0848, 0.3185, 0.6039], ["Zn", 0.7884, 0.4258, 0.6498], ["O", 0.9798, 0.164, 0.3792], ["Zn", 0.7667, 0.619, 0.2683], ["Zn", 0.0497, 0.3366, 0.7926], ["Zn", 0.9155, 0.8085, 0.2466], ["Zn", 0.1695, 0.8581, 0.277], ["Zn", 0.076, 0.3598, 0.2915], ["Zn", 0.934, 0.7939, 0.4811], ["O", 0.9636, 0.0979, 0.0361], ["Zn", 0.2758, 0.7361, 0.9922], ["Zn", 0.3627, 0.8452, 0.4617], ["Zn", 0.8783, 0.9567, 0.041], ["O", 0.4477, 0.7927, 0.3315], ["O", 0.3216, 0.3666, 0.565], ["O", 0.1485, 0.0478, 0.8089], ["O", 0.7381, 0.1961, 0.3322], ["Zn", 0.3209, 0.0138, 0.6206], ["O", 0.7697, 0.7609, 0.1744], ["Zn", 0.654, 0.6274, 0.817]]}, "structure_after_r2scan": {"lattice_angstrom": [[12.118, -0.018, -0.02], [-0.018, 11.587, -0.104], [-0.02, -0.104, 11.8]], "sites_fractional": [["Hf", 0.919, 0.8107, 0.7758], ["O", 0.937, 0.2181, 0.8263], ["O", 0.3061, 0.6338, 0.6079], ["Zn", 0.5114, 0.5214, 0.2327], ["O", 0.7776, 0.2965, 0.0072], ["O", 0.2316, 0.7648, 0.4137], ["O", 0.6484, 0.946, 0.3232], ["O", 0.217, 0.2649, 0.3358], ["Zn", 0.3195, 0.3821, 0.2809], ["Zn", 0.6294, 0.5283, 0.4641], ["O", 0.4916, 0.5621, 0.0732], ["O", 0.9053, 0.9761, 0.2065], ["O", 0.5522, 0.6836, 0.6952], ["O", 0.0736, 0.8671, 0.5196], ["Zn", 0.3958, 0.8458, 0.1961], ["O", 0.8571, 0.8169, 0.6189], ["O", 0.3996, 0.0624, 0.7557], ["Hf", 0.392, 0.2108, 0.855], ["Zn", 0.5149, 0.0244, 0.4006], ["O", 0.1695, 0.151, 0.1261], ["O", 0.5472, 0.1888, 0.454], ["O", 0.584, 0.1623, 0.1196], ["Zn", 0.5349, 0.4275, 0.7212], ["Hf", 0.1673, 0.7364, 0.583], ["Zn", 0.3299, 0.6656, 0.319], ["Zn", 0.5787, 0.0961, 0.7248], ["Zn", 0.482, 0.2881, 0.084], ["Zn", 0.1884, 0.3118, 0.0653], ["O", 0.5169, 0.8729, 0.0926], ["Zn", 0.7965, 0.7037, 0.0219], ["Zn", 0.9376, 0.2694, 0.0082], ["O", 0.3839, 0.0671, 0.9734], ["Zn", 0.0597, 0.4878, 0.6322], ["O", 0.8515, 0.5507, 0.0028], ["Zn", 0.5691, 0.2169, 0.2853], ["O", 0.4772, 0.3535, 0.234], ["Zn", 0.7868, 0.4359, 0.0927], ["O", 0.0521, 0.6143, 0.5355], ["O", 0.1481, 0.4812, 0.7684], ["Hf", 0.0215, 0.1123, 0.2082], ["Zn", 0.2345, 0.0206, 0.0345], ["O", 0.9695, 0.1072, 0.6116], ["Zn", 0.5083, 0.7144, 0.0165], ["Zn", 0.6995, 0.1445, 0.0084], ["Zn", 0.2844, 0.4139, 0.7212], ["Zn", 0.269, 0.1051, 0.2689], ["Zn", 0.0139, 0.074, 0.8812], ["O", 0.4552, 0.9505, 0.5388], ["O", 0.9598, 0.3978, 0.3992], ["O", 0.5261, 0.3163, 0.9271], ["Zn", 0.9532, 0.2697, 0.5147], ["Zn", 0.3816, 0.5163, 0.5192], ["Zn", 0.6008, 0.7841, 0.3727], ["O", 0.8838, 0.9546, 0.4333], ["O", 0.6855, 0.4623, 0.7835], ["O", 0.4077, 0.4985, 0.8006], ["O", 0.5318, 0.4483, 0.5554], ["Zn", 0.5479, 0.844, 0.6416], ["O", 0.7055, 0.0642, 0.6124], ["O", 0.8095, 0.6766, 0.7783], ["Zn", 0.8626, 0.5308, 0.8483], ["Zn", 0.4286, 0.462, 0.96], ["Zn", 0.6541, 0.8916, 0.9095], ["O", 0.0621, 0.7561, 0.1926], ["O", 0.1799, 0.8775, 0.963], ["O", 0.0685, 0.3582, 0.9639], ["O", 0.611, 0.6163, 0.3315], ["Zn", 0.6631, 0.8922, 0.1645], ["O", 0.2709, 0.8592, 0.663], ["Zn", 0.1584, 0.6061, 0.1634], ["Zn", 0.6783, 0.322, 0.8741], ["Zn", 0.7938, 0.0371, 0.3208], ["O", 0.5729, 0.9323, 0.7835], ["Zn", 0.116, 0.5089, 0.9221], ["Zn", 0.4198, 0.9316, 0.8581], ["O", 0.8067, 0.2708, 0.5979], ["O", 0.501, 0.2545, 0.7149], ["Hf", 0.8363, 0.1287, 0.7189], ["O", 0.1453, 0.6411, 0.0], ["O", 0.7652, 0.4567, 0.246], ["O", 0.2757, 0.9478, 0.1805], ["O", 0.3805, 0.5205, 0.355], ["O", 0.3355, 0.3184, 0.0035], ["O", 0.1988, 0.0976, 0.5445], ["O", 0.7211, 0.978, 0.029], ["O", 0.396, 0.7653, 0.8909], ["Zn", 0.8436, 0.3189, 0.298], ["O", 0.6539, 0.7291, 0.9464], ["Zn", 0.7595, 0.9294, 0.5353], ["Zn", 0.7001, 0.1947, 0.4979], ["Zn", 0.7446, 0.69, 0.6109], ["Zn", 0.9228, 0.5509, 0.4447], ["O", 0.1807, 0.445, 0.1936], ["Zn", 0.0593, 0.7836, 0.0275], ["O", 0.2574, 0.2598, 0.781], ["O", 0.1193, 0.0113, 0.3173], ["O", 0.072, 0.7679, 0.7386], ["Hf", 0.0428, 0.0307, 0.4761], ["Zn", 0.179, 0.8901, 0.7968], ["O", 0.7025, 0.1577, 0.8309], ["Zn", 0.4628, 0.2826, 0.5522], ["O", 0.884, 0.9795, 0.7994], ["O", 0.6561, 0.801, 0.5246], ["O", 0.2962, 0.7048, 0.1623], ["Zn", 0.1432, 0.1665, 0.6925], ["O", 0.8852, 0.6891, 0.3625], ["O", 0.9657, 0.2779, 0.185], ["O", 0.928, 0.4526, 0.7286], ["Zn", 0.3986, 0.663, 0.7464], ["Zn", 0.4691, 0.0436, 0.1163], ["O", 0.7753, 0.5441, 0.5337], ["O", 0.9163, 0.8099, 0.9596], ["Zn", 0.2082, 0.2681, 0.4981], ["O", 0.4306, 0.09, 0.2749], ["O", 0.0856, 0.3142, 0.6052], ["Zn", 0.7873, 0.4274, 0.6495], ["O", 0.9798, 0.1623, 0.3766], ["Zn", 0.7622, 0.6209, 0.2704], ["Zn", 0.04, 0.3396, 0.7914], ["Zn", 0.9158, 0.8072, 0.244], ["Zn", 0.1709, 0.855, 0.2715], ["Zn", 0.0772, 0.3613, 0.2897], ["Zn", 0.9372, 0.7919, 0.4783], ["O", 0.9673, 0.0956, 0.0334], ["Zn", 0.2778, 0.7425, 0.9986], ["Zn", 0.3601, 0.8412, 0.4722], ["Zn", 0.8773, 0.9569, 0.0386], ["O", 0.4457, 0.7926, 0.3407], ["O", 0.323, 0.363, 0.5641], ["O", 0.1432, 0.0501, 0.8042], ["O", 0.739, 0.1958, 0.3335], ["Zn", 0.3197, 0.0171, 0.6221], ["O", 0.7697, 0.7612, 0.1747], ["Zn", 0.6497, 0.6334, 0.8117]]}, "run_times": ["r²SCAN and HSE06 on the channel's crystal in our DFT code (8 atoms): 44 s on 16 vCPUs (Intel Xeon).", "melt, quench and vibrations of the glass with PET-MAD, 6 runs (134 atoms): 1,139 to 3,505 s each on 4 vCPUs (AMD EPYC, Intel Xeon).", "r²SCAN relaxation of the glass in our DFT code, 6 runs (134 atoms): 157 to 312 s each on 16 vCPUs (AMD EPYC, Intel Xeon).", "levels of the glass in our DFT code, once with HSE06 and twice with dielectric-dependent PBE0, 6 runs (134 atoms): 590 to 1,061 s each on 16 vCPUs (AMD EPYC, Intel Xeon).", "melt and quench of the insulator on the channel with PET-MAD, 10 runs (268 atoms): 628 to 1,783 s each on 16 vCPUs (AMD EPYC, Intel Xeon).", "r²SCAN relaxation of the stack in our DFT code, 10 runs (268 atoms): 298 to 1,654 s each on 16 vCPUs (AMD EPYC, Intel Xeon)."]}